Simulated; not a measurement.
{"formula": "NaLi2TlF6", "space_group": "R3", "property": "Bader charges", "method": {"name": "r²SCAN, with Bader's analysis of the density", "program": "our DFT code", "known_error": "In our tests on over 100 crystals, our DFT code's and VASP's mean charges of an element differed by 0.01 e in the median, and by about 0.3 e at most, in perchlorates, where our DFT code's match a calculation with all the electrons."}, "notes": ["A Bader charge is not an oxidation state: in a salt it's usually smaller, and in an alloy it also counts how the atoms share the space.", "Our own script averages the atoms' charges, and gives any maximum of the density on a bond between two like atoms of a non-metal or metalloid to those atoms.", "The values leave out spin–orbit coupling.", "The remaining notes are on the crystal's structure and ground state.", "The gap of a halide in r²SCAN is typically 25 to 35% too narrow, by our tests."], "values": {"mean_charges_e": {"Na": 0.91, "Li": 0.92, "Tl": 1.92, "F": -0.78}, "mean_basin_volumes_Å3": {"Na": 8.1, "Li": 3.0, "Tl": 15.3, "F": 14.6}}, "structure": {"cell": {"a": 5.356, "c": 14.129}, "sites": [["Na", "3a", 0, 0, 0], ["Li", "3a", 0, 0, 0.2195], ["Li", "3a", 0, 0, 0.7149], ["Tl", "3a", 0, 0, 0.5049], ["F", "9b", 0.0436, 0.3407, 0.7824], ["F", "9b", 0.0661, 0.7196, 0.2803]], "relaxed_in": "r²SCAN", "starting_structure": "a calculated one from the Alexandria database"}, "ground_state": {"method": "r²SCAN", "program": "our DFT code", "energy_above_hull_meV_per_atom": 29, "magnetic_order": "none"}, "run_times": {"this_property": ["Our DFT code, r²SCAN single point with Bader charges (10 atoms, 7×7×7 k-mesh): 22 s on 4 vCPUs (Intel Xeon)."]}}